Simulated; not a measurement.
{"step": "N2O* → NO* + N*", "covered_by": "cod*, 2 in the cell, or 1.3 a nm²", "abbreviations": {"cod": "1,5-cyclooctadiene, C8H12"}, "face": "Ru(0001)", "about": "Part of a network of reactions for the thermal atomic layer deposition of Ru on itself. The slab was cut from the crystal at rev-vdW-DF2's lattice (a = 2.711, c = 4.276 Å), and is 6.4 Å thick, with its lowest 50% of atoms held. In rev-vdW-DF2's tests of this slab with Cl, CO and an adatom, a finer k-mesh than the energies' moved an energy of adsorption by up to 0.01 eV (0.5%), a wider cell (where the site was the same) by 0.01 eV (0.6%), and more held layers by 0.07 eV (3.3%), where the percentages are of those energies' mean size.", "method": "Plane-wave PAW DFT in our DFT code. rev-vdW-DF2 made the structures and vibrations, from starts that learned potentials proposed, and r²SCAN+rVV10, optB88-vdW and RPBE are single points on those structures. optB88-vdW is close kin to rev-vdW-DF2, so their agreement shows little. RPBE has no dispersion, so it binds large fragments too weakly, to the slab and to each other. A star marks what is adsorbed. Energies are electronic, with no zero-point energy unless they say so. PET-MAD ran with D3 dispersion. The slab is Ru100, with its lowest 50 atoms held, in a cell of 1.59 nm² by 25 Å, with a dipole correction. Its k-mesh is 2×2 shifted for structures and 3×3 shifted for energies, which are extrapolated from a Gaussian smearing of 0.2 eV. Each energy had a search for lower electronic states. rev-vdW-DF2's also tested for a magnet, and the other methods have spin only where it found one. In a bond or a structure the slab's atoms are marked (s) and the layer's (l), and z is from the slab's highest atom under the layer alone. Atoms count as bonded within 1.22 times the sum of their covalent radii plus 0.1 Å, and hollows of different stacking aren't told apart. Wavenumbers are with the slab held still, so by the reduced mass the stretch of a bond to one of its atoms is too low, by up to about half where that atom is much the lighter. The layer is held still too, so the stretch of a heavy atom's bond to one of its light atoms can be several times too low. The layer's copies are spectators, and whatever the equation names is added to them. Every structure has that same count, which stay whole on the slab but are arranged anew, and its energy is taken against the layer alone, as its own search arranged it, which needn't be the lowest way. What is added can squeeze the spectators into the rest of a small cell, which can cost more than on a wide face at this coverage. Only a metal atom that is added, bare or in a complex, may bond to spectators, and not if one of its ligands is their like. Any other bond to one counts as another species, and so as another step. Whether such a layer would form, or last at a process's temperature, isn't tested here. Each reactant and product is at its lowest found, in a cell of its own with the whole layer. But N2O* was sought by landing the free molecule, so a lower form may lie behind a barrier. A path may pass through such a form, and the values still count from the given one.", "the_layer_alone_in_rev-vdW-DF2": {"copies_by_their_bonds": {"C to 2 Ru (×4); H to 1 Ru (×4)": 1, "C to 1 Ru (×4); H to 1 Ru (×2)": 1}}, "search": "The learned potential PET-MAD began 18 scans and 40 guesses with the bonds half made, tried tops in 64 further arrangements of the spectators, and refined the lowest. DFT tried 3 of its lowest paths, and a lower one may exist. Moves between sites, of the spectators too, are taken to be faster than the step.", "known_errors": ["Against 15 barriers of small molecules on Ru, Rh, Ir and NiAl, derived from measurements (three are those of functionals that match molecular beams, one of them RPBE), the mean absolute error was 0.41 eV (46% of the mean size) in rev-vdW-DF2, 0.50 (55%) in r²SCAN+rVV10, 0.35 (39%) in optB88-vdW and 0.16 (18%) in RPBE. On average rev-vdW-DF2 put the 7 from the gas 0.56 eV (77%) too low, the 5 splittings on the surface 0.29 eV (31%) too low and the 3 recombinations 0.28 eV (22%) too high. In rev-vdW-DF2, 29 differences between them of over 0.2 eV (0.87 on average) were 58% off, and 86% had the right sign. So rev-vdW-DF2 missed our pass mark (0.2 eV and 25%, with differences under 50% off and 85% right in sign). RPBE met it. Trends between faces are barely tested. No measured case had a halogen, a precursor or a large ligand, or was on Mo or a silicide.", "That check is of clean faces. Among spectators only two values were checked, water's binding among O on Ru and CO's barrier to burning among O on Rh (with 0.44 of a layer, against the measured 0.5), and the mean absolute error was 0.18 eV (20% of the mean size) in rev-vdW-DF2, 0.33 (37%) in r²SCAN+rVV10, 0.18 (21%) in optB88-vdW and 0.27 (30%) in RPBE. These are too few for a pass.", "A lower arrangement may exist. A fragment that is no step's reactant has seldom had such a start.", "Of 161 random states and tops on covered faces, a search twice as long from another seed found one lower by over 0.1 eV for 29 (18%), by 1.12 eV at most, and only a higher one for 25. It found one for 1 of the 2 that had none.", "In 14 random cases with no spin in the narrower cells, VASP's r²SCAN+rVV10 gave the saddles' heights over their two ends within 0.008 eV of this program's on average (1.0% of their mean size), and 0.04 eV at worst."], "outcome": "The top is a saddle that was converged on DFT's forces, with a negative curvature along its mode. DFT relaxations from its two sides gave the structures before and after it. Those could stop at 0.05 eV/Å, so either may be a shelf and no true minimum.", "top_above_the_reactants_eV": {"covered": {"rev-vdW-DF2": 0.11, "r²SCAN+rVV10": 0.14, "optB88-vdW": 0.11, "RPBE": 0.11, "range": "0.03 eV, 26% of their mean size (0.03 eV without RPBE)"}}, "top_above_the_free_molecule_eV": {"covered": {"rev-vdW-DF2": -1.32, "r²SCAN+rVV10": -1.49, "optB88-vdW": -1.32, "RPBE": -0.07, "range": "1.42 eV, 135% of their mean size (0.17 eV without RPBE)", "signs": "agree"}, "clean": {"rev-vdW-DF2": -1.18, "r²SCAN+rVV10": -1.37, "optB88-vdW": -1.15, "RPBE": -0.15}}, "top_above_the_products_eV": {"covered": {"rev-vdW-DF2": 2.24, "r²SCAN+rVV10": 2.36, "optB88-vdW": 2.29, "RPBE": 2.37, "range": "0.13 eV, 6% of their mean size (0.12 eV without RPBE)"}, "clean": {"rev-vdW-DF2": 2.23, "r²SCAN+rVV10": 2.34, "optB88-vdW": 2.22, "RPBE": 2.25}}, "reaction_energy_eV": {"covered": {"rev-vdW-DF2": -2.13, "r²SCAN+rVV10": -2.21, "optB88-vdW": -2.18, "RPBE": -2.26, "range": "0.13 eV, 6% of their mean size (0.08 eV without RPBE)", "signs": "agree"}}, "rise_of_the_top_from_the_clean_face_eV": {"rev-vdW-DF2": -0.14, "r²SCAN+rVV10": -0.12, "optB88-vdW": -0.17, "RPBE": 0.08, "range": "0.25 eV, 196% of their mean size (0.05 eV without RPBE)", "signs": "differ, but only by RPBE's"}, "entrance": "PET-MAD pressed the molecule through the layer onto the slab and lifted it off in several ways, and DFT relaxed only the highest point of the lowest one or two, with the height of its centre held and springs that keep its bonds from stretching far, which can raise it. A point whose layer then moved by over 0.8 Å is passed over, so the easiest way in may be lower. It lay 5.5 Å from the slab, and at -0.12 eV against the free molecule in rev-vdW-DF2. So no clear barrier over the gas was seen, but the potential may hide one further in.", "rates": {"about": "By transition-state theory, at kT/h over the highest in free energy of the top and the two sides, with no tunnelling, diffusion or count of equivalent paths. Where two fragments meet, a constant is per site, and is to be multiplied by both coverages. The adsorbate's atoms vibrate harmonically on a rigid slab, with imaginary modes and those under 50 cm⁻¹ raised to that, which understates the entropy of what is loosely bound. They leave out the layer's own vibrations and the entropy of its arrangements.", "°C": [200, 300, 400], "forward": {"rev-vdW-DF2_zero_point_change_to_the_top_eV": -0.02, "rev-vdW-DF2_prefactor_over_the_top_at_300_°C_per_s": "6.2e+12", "log10_rate_constant_per_s": {"rev-vdW-DF2": [11.8, 12.0, 12.1], "r²SCAN+rVV10": [11.5, 11.7, 11.9], "optB88-vdW": [11.8, 12.0, 12.2], "RPBE": [11.8, 12.0, 12.2], "range": [0.3, 0.3, 0.3], "range_without_RPBE": [0.3, 0.3, 0.3]}}, "backward": {"rev-vdW-DF2_zero_point_change_to_the_top_eV": -0.03, "rev-vdW-DF2_prefactor_over_the_top_at_300_°C_per_s": "4.4e+12", "log10_rate_constant_per_s": {"rev-vdW-DF2": [-10.9, -6.8, -3.9], "r²SCAN+rVV10": [-12.1, -7.8, -4.7], "optB88-vdW": [-11.5, -7.2, -4.3], "RPBE": [-12.3, -7.9, -4.9], "range": [1.4, 1.1, 1.0], "range_without_RPBE": [1.2, 1.0, 0.8]}}, "from_the_gas": {"about": "Of an ideal gas that is trapped at every collision, and then either leaves or takes this step, on 15 sites a nm². It assumes a free way to where the path begins, which may be a ready hole in the layer, so the real chance may be orders of magnitude lower.", "collisions_per_site_and_s_at_10_Pa": [12000.0, 11000.0, 10000.0], "log10_chance_per_collision_if_the_way_in_is_free": {"rev-vdW-DF2": [0.0, 0.0, 0.0], "r²SCAN+rVV10": [0.0, 0.0, 0.0], "optB88-vdW": [0.0, 0.0, 0.0], "RPBE": [-3.0, -3.1, -3.2], "range": [3.0, 3.1, 3.2], "range_without_RPBE": [0.0, 0.0, 0.0]}}}, "in_rev-vdW-DF2": {"apart": {"N2O*": "N to 3 Ru; N to 1 Ru; O to 1 Ru", "N*": "N to 3 Ru", "NO*": "N to 3 Ru"}, "along_the_path": {"before": {"eV_against_the_top_on_the_structures_mesh": -0.11, "parting_N1–N2_Å": 1.38, "bonded": "N to 3 Ru; N to 1 Ru; O to 1 Ru"}, "top": {"eV_against_the_top_on_the_structures_mesh": 0.0, "parting_N1–N2_Å": 1.68, "bonded": "N to 3 Ru; N to 1 Ru; O to 1 Ru"}, "after": {"eV_against_the_top_on_the_structures_mesh": -1.41, "parting_N1–N2_Å": 2.78, "bonded": "N to 3 Ru (×2)"}}, "at_the_top": {"bonds_to_the_slab_Å": {"N1–Ru(s)": [1.96, 2.01, 2.03], "N2–Ru(s)": [2.08], "O3–Ru(s)": [2.14]}, "own_bonds_Å": {"N1–N2": 1.68, "N2–O3": 1.3}, "bader_charge_e": -1.3, "bader_charges_e": {"N1": -0.72, "N2": 0.0, "O3": -0.58}, "work_function_eV": {"the_layer_alone": 3.68, "with_it": 3.84}, "wavenumbers_cm-1": "325i 194 227 333 395 462 499 615 1026", "to_the_nearest_spectators_Å": ["N2–H(l) 2.71", "N2–H(l) 2.90"], "structure_Å": "N1 0.00 0.00 0.72; N2 -1.44 -0.29 1.53; O3 -2.14 0.80 1.57; Ru(s) -1.39 -0.91 -0.46; Ru(s) 1.40 -0.93 -0.39; Ru(s) 0.05 1.57 -0.45; Ru(s) -2.67 1.44 -0.40; H(l) -4.04 -1.05 1.37; H(l) -2.72 -2.89 1.42"}}, "notes": ["Some of the clean face's values are from a cell of another width."], "run_times": ["a search for a fragment's layers with the learned potential PET-MAD (260 atoms): 7,534 s on 16 vCPUs (AMD EPYC).", "anneals by molecular dynamics, and relaxations with a learned potential, and not DFT (140 atoms): 61 s on one shared H100.", "relaxations with a learned potential, and not DFT (140 atoms): 1 s on one shared H100.", "rev-vdW-DF2 relaxation of a slab in our DFT code, 5 runs (140 atoms): 224 to 553 s each on 16 vCPUs (AMD EPYC, Intel Xeon).", "rev-vdW-DF2 single point on a slab in our DFT code, with a search for lower electronic states, 3 runs (140 to 143 atoms): 154 to 1,228 s each on 16 vCPUs (AMD EPYC, Intel Xeon).", "a search for a fragment's poses with the learned potential PET-MAD (103 atoms): 631 s on 16 vCPUs (AMD EPYC).", "a search for a step's saddles with the learned potential PET-MAD, 2 runs (103 to 143 atoms): 449 to 1,864 s each on 16 vCPUs (Intel Xeon).", "a search for a fragment's poses among spectators with the learned potential PET-MAD (143 atoms): 1,208 s on 16 vCPUs (Intel Xeon).", "rev-vdW-DF2 search for a saddle and its ends in our DFT code, with the learned potential PET-MAD choosing the steps (143 atoms): 4,372 s on 16 vCPUs (Intel Xeon).", "r²SCAN+rVV10 single point on a slab in our DFT code, with a search for lower electronic states, 2 runs (140 to 143 atoms): 619 to 1,419 s each on 16 vCPUs (AMD EPYC, Intel Xeon).", "optB88-vdW single point on a slab in our DFT code, with a search for lower electronic states, 2 runs (140 to 143 atoms): 133 to 165 s each on 16 vCPUs (AMD EPYC, Intel Xeon).", "RPBE single point on a slab in our DFT code, with a search for lower electronic states, 2 runs (140 to 143 atoms): 96 to 106 s each on 16 vCPUs (AMD EPYC, Intel Xeon).", "rev-vdW-DF2 force constants of an adsorbate by finite differences in our DFT code (143 atoms): 1,298 s on 16 vCPUs (Intel Xeon)."]}